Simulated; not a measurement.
{"formula": "Ti2RhAl3", "space_group": "P6_3/mmc", "property": "magnetic ground state among collinear orders", "method": {"name": "r²SCAN", "program": "dft", "known_error": "On metals with no moment on V to Ni or in an f shell in our tests, it told rightly whether a magnet has a net moment or is an antiferromagnet in 4 of 7, gave moments to 7 of 18 that have no magnetic order, and made weak magnets' moments several times too large. Its competing phases and elements may have used any of our builds. Put on one zero, their energies agreed within 0.13 meV per atom in nine of ten, but about one magnetic run in fifty ended in another state."}, "notes": ["The moments are spins alone, and a site's is that within a sphere whose radius is about 0.4 of its atom's shortest bond.", "The polarisation is averaged over about 0.1 eV.", "r²SCAN can give a metal moments that are too large, or that the real one lacks, and can choose the wrong order."], "caution": "Some of these results are doubtful; see the notes after them.", "values": {"magnetic_order": "ferromagnetic", "kind_of_order_is_decided_in_this_method": true, "net_moment_μB_per_formula_unit": 2.54, "magnetisation_T": 0.32, "site_moments_μB": {"Ti": 0.97, "Rh": 0.12}, "spin_polarisation_at_fermi_level_percent": 24, "list_of_orders": [{"order": "parallel spins", "energy_meV_per_magnetic_atom": 0}, {"order": "spins opposed in none of the Ti–Ti pairs at 2.96 Å, 1/3 at 3.17 Å and all at 6.06 Å", "energy_meV_per_magnetic_atom": 43}, {"order": "spins opposed in none of the Ti–Ti pairs at 2.96 Å, 1/3 at 3.17 Å and 2/3 at 6.06 Å", "energy_meV_per_magnetic_atom": 46}, {"order": "spins opposed in all of the Ti–Ti pairs at 2.96 Å, 1/3 at 3.17 Å and all at 6.06 Å (0.6 μB on Ti)", "energy_meV_per_magnetic_atom": 77}]}, "structure": {"cell": {"a": 5.172, "c": 8.024}, "sites": [["Ti", "4f", "1/3", "2/3", 0.0657], ["Rh", "2a", 0, 0, 0], ["Al", "6h", 0.8312, 0.6624, 0.25]], "relaxed_in": "r²SCAN", "starting_structure": "a calculated one from the Alexandria database"}, "ground_state": {"method": "r²SCAN", "program": "dft", "energy_above_hull_meV_per_atom": 39}, "notes_on_the_results": {"notes": ["By their coarse meshes of k-points, the list's energies can be several meV off.", "This is the lowest state found from ten collinear starts. The list's distances and energies, per Ti, are from rougher runs with fewer k-points, on the structure relaxed from parallel spins. With the two compared states relaxed and with the full k-points, the best other state lies 40 meV per Ti higher. The list leaves out further states, from +79 up."]}}